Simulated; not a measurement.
{"material": "Y₂Au on Ge(001)", "family": "metallic compounds on silicon and germanium", "design": {"semiconductor": "Ge", "face": "(001)", "contact": "Y2Au"}, "name": "Y₂Au on Ge(001)", "semiconductor": "Ge", "semiconductor_face": "(001)", "contact": "Y2Au", "contact_structure": "relaxed from COD 2018284", "contact_space_group": "Pnma", "spin": "none, so any magnetic order is left out", "terminating_element": null, "segregated_element": null, "method": "Periodic cells of alternating semiconductor and contact, each with two interfaces and its own orientation of the contact, which takes the strain. The learned potential PET-MAD chose each cell's endings and arrangement. Our DFT code then relaxed all but the semiconductor's middle in r²SCAN (PAW, 480 eV). A barrier joins r²SCAN's Fermi level to the bulk's HSE06 band edges through the electrostatic potential in that middle, with spin–orbit coupling in the valence edge. It and the interface energy are means of the cell's two interfaces. The interface energy is against the bulk semiconductor and the strained contact, whose strain energy is the learned potential's, at the chemical potentials given, which are in the middle of any range that is left free, and against the pure element for any added atoms. That with no reservoir has each cell at the potentials that favour it least, of those that the two crystals allow. A relaxation has settled once its forces are under 0.12 eV/Å and the next step promises under 0.03 eV, or once they are under 0.35 eV/Å and two steps have gained under 0.03 eV.", "check_against_measurements": {"summary": "This method failed its comparison with measurements on such contacts. Against published barriers of 12 compound contacts on Si and Ge, half of them sputtered nitrides and most with one reading, it was 0.30 eV off (root mean square). The difference between two contacts was 0.36 eV off, which is worse than the 0.26 eV of predicting none, and had the right sign in only 7 of 18 pairs that differ by 0.2 eV or more. Three of the nitrides, including the worst miss, had an amorphous layer at the interface, which the calculation lacks, but it fails without them too. SiGe and interface energies are unchecked. So these values are this method's, and aren't known to be a real contact's.", "properties": {}}, "known_limit": "In the comparison with measurements, six of the seven contacts on Ge whose electron barriers were calculated under 0.35 eV measure 0.49 to 0.60 eV. So a low calculated electron barrier on Ge, or a high one for holes, is probably not a real contact's.", "notes": ["every interface is clean and at 0 K; the search lets the outer 3 to 4 Å of each crystal mix, which for a reactive metal can take up most or all of the contact, as that may be only 11 Å thick", "the search is short and can miss the lowest arrangement, and the barriers have no image lowering or band bending", "the k-mesh is shifted to leave out the zone's centre, so states at a band's very edge aren't sampled; a negative barrier means that the Fermi level lies in the band, and its size is rough", "VASP supplied the band edges' small steps from the k-mesh to the true extrema, and the spin–orbit shift"], "caution": "Some of these results are doubtful; see the notes after them.", "electron_barrier_eV": 0.13, "hole_barrier_eV": 0.52, "hse06_band_gap_eV": 0.65, "interface_energy_J_per_m2": -1.36, "interface_energy_with_no_reservoir_J_per_m2": -1.03, "values_are": "means over the cells", "cells_without_a_result": 0, "barrier_standard_error_eV": 0.14, "barrier_standard_error_is": "from the 0.14 eV by which such a contact's cells usually scatter", "chemical_potentials_against_the_elements_eV": {"Ge": 0.0, "Y": -0.55, "Au": -1.1}, "cells": [{"contact_face": "(110)", "contact_strains_percent": [3.1, 0.5], "area_angstrom2": 80.5, "formula": "Au10Ge86Y26", "electron_barrier_eV": 0.13, "hole_barrier_eV": 0.52, "interface_energy_J_per_m2": -1.36, "rough_electron_barriers_at_the_semiconductors_upper_and_lower_faces_from_the_field_in_its_middle_eV": [0.18, 0.07], "k_mesh": [4, 4, 1], "largest_force_eV_per_angstrom": 0.108, "relaxation_settled": true, "thickest_mixed_layer_angstrom": 3.4, "contact_atoms": 36, "contact_atoms_over_3.6_angstrom_from_the_semiconductors": 5, "structure_from_the_learned_potential": {"lattice_angstrom": [[4.013, 8.027, 0.0], [-8.027, 4.013, 0.0], [1.083, -5.539, 35.177]], "species": ["Au", "Y", "Y", "Ge", "Ge", "Y", "Ge", "Y", "Au", "Ge", "Ge", "Y", "Y", "Y", "Y", "Ge", "Y", "Ge", "Ge", "Ge", "Ge", "Ge", "Ge", "Ge", "Ge", "Ge", "Ge", "Ge", "Ge", "Ge", "Ge", "Ge", "Ge", "Ge", "Ge", "Ge", "Ge", "Ge", "Ge", "Ge", "Ge", "Ge", "Ge", "Ge", "Ge", "Ge", "Ge", "Ge", "Ge", "Ge", "Ge", "Ge", "Ge", "Ge", "Ge", "Ge", "Ge", "Ge", "Ge", "Ge", "Ge", "Ge", "Ge", "Ge", "Ge", "Ge", "Ge", "Ge", "Ge", "Ge", "Ge", "Ge", "Ge", "Ge", "Ge", "Ge", "Ge", "Ge", "Ge", "Ge", "Ge", "Ge", "Ge", "Ge", "Ge", "Ge", "Ge", "Ge", "Ge", "Ge", "Ge", "Y", "Y", "Y", "Y", "Y", "Ge", "Ge", "Ge", "Ge", "Ge", "Y", "Y", "Au", "Ge", "Au", "Y", "Y", "Au", "Au", "Y", "Y", "Y", "Y", "Au", "Au", "Y", "Y", "Y", "Y", "Au", "Au"], "cartesian_positions_angstrom": [[-4.572, 8.225, -14.72], [-1.607, 7.838, -14.623], [-1.616, 3.922, -14.332], [-3.906, 5.747, -13.91], [0.425, 9.631, -13.677], [2.666, 7.157, -13.783], [1.152, 4.6, -13.528], [-6.778, 5.782, -13.347], [-2.61, 10.476, -12.864], [-1.917, 6.033, -12.272], [-1.539, 1.762, -12.274], [-4.265, 8.088, -11.604], [-4.14, 3.874, -11.511], [-0.162, 8.091, -11.161], [-0.234, 4.053, -10.887], [1.792, 6.07, -10.31], [3.921, 8.005, -10.503], [-6.075, 6.052, -10.377], [-2.146, 9.946, -10.173], [-2.652, 6.041, -9.889], [-2.369, 2.006, -9.86], [-5.962, 8.047, -8.734], [-5.903, 4.043, -8.652], [-2.017, 8.058, -8.567], [1.898, 7.912, -8.462], [-2.042, 4.046, -8.486], [0.08, 4.012, -7.194], [-7.982, 4.022, -7.173], [-4.034, 8.065, -7.156], [-0.065, 7.986, -7.044], [-4.025, 4.022, -7.058], [-0.005, 10.02, -5.662], [-4.024, 6.067, -5.685], [-4.011, 10.054, -5.705], [0.011, 2.016, -5.724], [0.006, 5.967, -5.673], [2.007, 6.02, -4.257], [-2.007, 2.007, -4.257], [-2.007, 6.02, -4.257], [-2.007, 10.033, -4.257], [-6.02, 6.02, -4.257], [2.007, 8.027, -2.838], [-2.007, 4.013, -2.838], [-2.007, 8.027, -2.838], [-6.02, 4.013, -2.838], [-6.02, 8.027, -2.838], [-4.013, 8.027, -1.419], [0.0, 0.0, -1.419], [0.0, 4.013, -1.419], [0.0, 8.027, -1.419], [-4.013, 4.013, -1.419], [-4.013, 10.033, 0.0], [0.0, 2.007, 0.0], [0.0, 6.02, 0.0], [0.0, 10.033, 0.0], [-4.013, 6.02, 0.0], [-2.007, 6.02, 1.419], [-2.007, 10.033, 1.419], [-6.02, 6.02, 1.419], [2.007, 6.02, 1.419], [-2.007, 2.007, 1.419], [-2.007, 8.027, 2.838], [-6.02, 4.013, 2.838], [-6.02, 8.027, 2.838], [2.007, 8.027, 2.838], [-2.007, 4.013, 2.838], [0.0, 4.013, 4.257], [0.0, 8.027, 4.257], [-4.013, 4.013, 4.257], [-4.013, 8.027, 4.257], [0.0, 0.0, 4.257], [-0.024, 6.014, 5.686], [0.008, 10.034, 5.703], [-4.039, 6.018, 5.683], [-3.976, 10.036, 5.672], [-0.009, 2.013, 5.701], [2.028, 6.011, 7.048], [-2.05, 5.996, 7.121], [-2.005, 2.046, 7.153], [-1.998, 10.048, 7.164], [-6.031, 6.035, 7.148], [2.092, 7.991, 8.492], [-5.976, 4.058, 8.632], [-2.153, 4.063, 8.657], [-2.087, 8.007, 8.573], [-5.963, 8.103, 8.555], [0.06, 8.307, 9.846], [-0.033, 4.624, 9.891], [3.965, 8.33, 10.071], [-4.057, 4.32, 10.369], [-4.027, 8.39, 10.204], [-6.178, 6.368, 10.932], [-1.9, 10.25, 11.046], [-2.046, 2.236, 11.247], [-2.124, 6.317, 11.359], [2.07, 6.243, 11.495], [-0.076, 8.19, 12.344], [-0.126, 4.09, 12.338], [-3.707, 11.821, 12.681], [-4.425, 7.752, 12.866], [-3.921, 2.277, 13.572], [-5.014, 4.849, 13.759], [-2.712, 9.535, 14.576], [0.302, 2.005, 13.975], [-2.662, 6.544, 14.281], [-0.035, 6.176, 13.916], [2.031, 8.169, 14.67], [-1.794, 3.78, 14.896], [-0.143, 9.975, 16.189], [-4.197, 6.55, 16.341], [1.773, 4.36, 15.181], [-0.953, 6.842, 16.637], [0.906, 1.128, 16.791], [-3.381, 4.34, 18.087], [-0.396, 3.788, 17.665], [3.212, 6.494, 17.051], [-2.077, 9.921, 18.399], [1.555, 8.703, 18.299], [-5.491, 7.748, 18.632], [-0.154, 5.833, 19.891], [-2.658, 7.179, 19.168], [-6.412, 4.613, 19.538]]}, "structure_relaxed_in_r2scan": {"lattice_angstrom": [[4.013, 8.027, 0.0], [-8.027, 4.013, 0.0], [1.098, -5.522, 35.121]], "species": ["Au", "Y", "Y", "Ge", "Ge", "Y", "Ge", "Y", "Au", "Ge", "Ge", "Y", "Y", "Y", "Y", "Ge", "Y", "Ge", "Ge", "Ge", "Ge", "Ge", "Ge", "Ge", "Ge", "Ge", "Ge", "Ge", "Ge", "Ge", "Ge", "Ge", "Ge", "Ge", "Ge", "Ge", "Ge", "Ge", "Ge", "Ge", "Ge", "Ge", "Ge", "Ge", "Ge", "Ge", "Ge", "Ge", "Ge", "Ge", "Ge", "Ge", "Ge", "Ge", "Ge", "Ge", "Ge", "Ge", "Ge", "Ge", "Ge", "Ge", "Ge", "Ge", "Ge", "Ge", "Ge", "Ge", "Ge", "Ge", "Ge", "Ge", "Ge", "Ge", "Ge", "Ge", "Ge", "Ge", "Ge", "Ge", "Ge", "Ge", "Ge", "Ge", "Ge", "Ge", "Ge", "Ge", "Ge", "Ge", "Ge", "Y", "Y", "Y", "Y", "Y", "Ge", "Ge", "Ge", "Ge", "Ge", "Y", "Y", "Au", "Ge", "Au", "Y", "Y", "Au", "Au", "Y", "Y", "Y", "Y", "Au", "Au", "Y", "Y", "Y", "Y", "Au", "Au"], "cartesian_positions_angstrom": [[-4.623, 8.202, -14.747], [-1.624, 7.868, -14.608], [-1.588, 3.938, -14.304], [-3.885, 5.738, -13.879], [0.463, 9.632, -13.653], [2.714, 7.198, -13.752], [1.18, 4.686, -13.436], [-6.752, 5.822, -13.299], [-2.58, 10.498, -12.774], [-1.918, 6.041, -12.254], [-1.53, 1.779, -12.23], [-4.258, 8.102, -11.612], [-4.152, 3.866, -11.463], [-0.136, 8.095, -11.134], [-0.228, 4.057, -10.842], [1.805, 6.065, -10.356], [3.945, 8.004, -10.476], [-6.074, 6.056, -10.39], [-2.139, 9.934, -10.124], [-2.606, 6.042, -9.87], [-2.363, 2.008, -9.831], [-5.952, 8.039, -8.739], [-5.905, 4.028, -8.609], [-2.036, 8.05, -8.532], [1.911, 7.908, -8.465], [-2.049, 4.05, -8.461], [0.091, 4.019, -7.177], [-7.977, 4.022, -7.146], [-4.042, 8.055, -7.131], [-0.052, 7.981, -7.043], [-4.024, 4.018, -7.034], [-0.008, 10.013, -5.661], [-4.026, 6.06, -5.677], [-4.016, 10.051, -5.7], [0.008, 2.016, -5.719], [0.006, 5.974, -5.669], [2.007, 6.02, -4.257], [-2.007, 2.007, -4.257], [-2.007, 6.02, -4.257], [-2.007, 10.033, -4.257], [-6.02, 6.02, -4.257], [2.007, 8.027, -2.838], [-2.007, 4.013, -2.838], [-2.007, 8.027, -2.838], [-6.02, 4.013, -2.838], [-6.02, 8.027, -2.838], [-4.013, 8.027, -1.419], [0.0, 0.0, -1.419], [0.0, 4.013, -1.419], [0.0, 8.027, -1.419], [-4.013, 4.013, -1.419], [-4.013, 10.033, 0.0], [0.0, 2.007, 0.0], [0.0, 6.02, 0.0], [0.0, 10.033, 0.0], [-4.013, 6.02, 0.0], [-2.007, 6.02, 1.419], [-2.007, 10.033, 1.419], [-6.02, 6.02, 1.419], [2.007, 6.02, 1.419], [-2.007, 2.007, 1.419], [-2.007, 8.027, 2.838], [-6.02, 4.013, 2.838], [-6.02, 8.027, 2.838], [2.007, 8.027, 2.838], [-2.007, 4.013, 2.838], [0.0, 4.013, 4.257], [0.0, 8.027, 4.257], [-4.013, 4.013, 4.257], [-4.013, 8.027, 4.257], [0.0, 0.0, 4.257], [-0.024, 6.02, 5.688], [0.005, 10.032, 5.702], [-4.026, 6.022, 5.677], [-3.985, 10.039, 5.681], [-0.019, 2.012, 5.682], [2.017, 5.99, 7.055], [-2.045, 5.981, 7.121], [-2.006, 2.004, 7.137], [-1.997, 10.028, 7.158], [-6.039, 6.021, 7.098], [2.079, 7.968, 8.503], [-5.966, 4.067, 8.588], [-2.112, 4.029, 8.621], [-2.065, 7.996, 8.575], [-5.993, 8.062, 8.532], [0.067, 8.324, 9.852], [-0.031, 4.608, 9.876], [3.996, 8.323, 10.043], [-4.055, 4.276, 10.271], [-4.044, 8.338, 10.151], [-6.15, 6.334, 10.956], [-1.902, 10.193, 11.032], [-2.04, 2.186, 11.248], [-2.117, 6.257, 11.344], [2.088, 6.193, 11.521], [-0.074, 8.15, 12.312], [-0.112, 4.067, 12.319], [-3.699, 11.837, 12.609], [-4.37, 7.762, 12.821], [-3.958, 2.252, 13.545], [-5.006, 4.857, 13.844], [-2.744, 9.542, 14.608], [0.322, 1.993, 13.91], [-2.641, 6.547, 14.266], [-0.033, 6.152, 13.891], [2.025, 8.162, 14.632], [-1.776, 3.739, 14.868], [-0.133, 9.999, 16.159], [-4.219, 6.582, 16.293], [1.756, 4.36, 15.182], [-0.932, 6.811, 16.631], [0.873, 1.192, 16.788], [-3.42, 4.395, 18.014], [-0.416, 3.797, 17.666], [3.199, 6.515, 17.109], [-2.046, 9.965, 18.375], [1.518, 8.797, 18.273], [-5.473, 7.742, 18.612], [-0.174, 5.836, 19.89], [-2.634, 7.23, 19.147], [-6.334, 4.656, 19.513]]}}], "notes_on_the_results": {"notes": ["at electron barriers under 0.28 eV the Fermi level is inside r²SCAN's own conduction band, whose electrons may hold the barrier up", "in its cell the two crystals have mixed, so the interface isn't abrupt: the barrier there is that of the mixed layer found, and not of the contact's own crystal and face, and the interface energy includes the heat of that reaction, as far as this thin cell and short search let it go", "the search could add or remove atoms at the chemical potentials given, as if from a reservoir, and the interface energy includes what that gained; had the two crystals been their only source, with pure elements left over, the same cells would give −1.03 J/m², or less if those elements reacted in turn", "in cell 1 the thin contact has sheared, changed its structure or lost its order, as most atoms in its middle have left its crystal's sites, and the interface energy includes what that gained"]}, "run_times": ["structure search with the learned potential PET-MAD (122 atoms): 677 s on 16 vCPUs (AMD EPYC).", "r²SCAN relaxation in our DFT code (122 atoms): 561 s on 16 vCPUs (Intel Xeon).", "r²SCAN single point in our DFT code (122 atoms): 677 s on 16 vCPUs (AMD EPYC)."]}